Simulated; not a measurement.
{"material": "amorphous Zn₀.₆Y₀.₄O₁.₂ on monolayer WS₂", "family": "amorphous insulators on monolayer channels", "design": {"channel": "WS2", "host": "Zn", "guest": "Y", "share": 0.4, "nitrogen": 0}, "what": "band alignment of amorphous Zn₀.₆Y₀.₄O₁.₂ and monolayer WS₂, as the mean of 16 stacks", "method": "A stack is periodic, with one perfect trigonal prismatic sheet of 12 formula units between the two faces of a film of the insulator. The film was melted and quenched alone by the learned potential PET-MAD, with every mass set to 25 u, and four hydrogens on each face, which extra anions balance (two H₂O in an oxide). Restraints kept it within 21 Å, the anions apart, and each hydrogen on an anion near its face. That potential, with D3's dispersion, laid the sheet on the film and set the stack's height. Then r²SCAN+rVV10 relaxed its atoms for up to about eight steps at Γ, and r²SCAN at one other k-point lined up the sheet and the film's middle by the potentials at their atoms. The insulator's edges are medians over 6 cells of the glass alone, which PET-MAD quenched and r²SCAN relaxed. They are from PBE0 with 1/ε∞ of exact exchange, in one snapshot of PET-MAD's zero-point and 300 K vibrations. The sheet is cut from the 2H crystal, as r²SCAN+rVV10 relaxes that. Its edges are the free sheet's in HSE06, each moved as spin–orbit coupling moves r²SCAN's. The code is our DFT code, but for the crystal, the spin–orbit shifts and the glass's ε∞, which are VASP's. The optical permittivity is from r²SCAN in VASP.", "check_against_measurements": {"summary": "This method failed its check, against 20 barriers for holes by photoemission on MoS₂ and WS₂ of one or more layers. A change of insulator was 1.31 eV off (root mean square), where 0.5 was allowed and predicting no change gives 1.28. The values were 1.0 eV off, and the worst, one each of TiO₂ and ZnO, 2.5 eV. Three changes of channel on silica were 0.95 eV off, against 0.57. Six conduction edges by internal photoemission were from 0.4 eV too low to 1.4 eV too high. These figures are from before hydrogen was tethered to the anions in the melt. The channel's gap, which the barrier for electrons subtracts, is unchecked, as are the density, the permittivity and the bonds.", "properties": {}}, "caveats": ["The barriers rest on the dipoles of the film's faces, which the potential and the assumed amount of hydrogen set, and the standard errors leave that out. The potential feels no long-range field, and nothing keeps a film unpolarised. So a stack's barriers are for the film's middle, between faces whose own can differ by 2 eV. An insulator that is grown on a sheet may meet it quite differently, and its screening of the sheet's gap isn't included.", "A stack has a gap if r²SCAN gives it over 0.3 eV at its one k-point. The others are averaged in, and the mean is unsound if they are the majority.", "By our own rule, a cell is partly crystallised if its cations' strongest Bragg peak is over half a perfect crystal's. Glassy ones have 0.15 to 0.4 of it, and some lie between.", "The hybrid's gaps of these glasses can miss those of real films by about 2 eV either way. Silica's is 9.9 eV against a measured 8.9 (Afanas'ev and Stesmans, 2000).", "The quick quench leaves defects in some films, such as molecules of water, or silicon with under four anions."], "percent_of_stacks_with_a_gap": 100.0, "channel_gap_ev": 2.09, "values": {"electron_barrier_ev": 1.341, "hole_barrier_ev": 0.764, "insulator_gap_ev": 4.194, "density_g_cm3": 5.219, "optical_permittivity": 3.886}, "standard_errors_of_sampling": {"electron_barrier_ev": 0.094, "hole_barrier_ev": 0.088, "insulator_gap_ev": 0.093, "density_g_cm3": 0.042, "optical_permittivity": 0.027}, "standard_deviation_between_stacks_ev": 0.244, "with_the_glass_edges_from": {"r2scan": {"electron_barrier_ev": 0.729, "hole_barrier_ev": -0.354}, "hse06": {"electron_barrier_ev": 1.039, "hole_barrier_ev": 0.453}, "dielectric_dependent_pbe0_at_rest": {"electron_barrier_ev": 1.395, "hole_barrier_ev": 0.893}}, "partly_crystallised_but_counted_with_the_rest": {"stacks": "0 of 16", "cells_of_the_glass": "0 of 6"}, "estimate_for_four_sheets": {"how": "No such stack was calculated. Four free sheets' edges are placed by the potentials at their outermost sheet's atoms, in the monolayer's line-up. They are from a 6×6 k-mesh, which can widen the gap by about 0.1 eV.", "electron_barrier_ev": 1.376, "hole_barrier_ev": 1.145, "channel_gap_ev": 1.674}, "definitions": "The barrier for holes is the channel's valence edge less the insulator's, and that for electrons is the insulator's conduction edge less the channel's. By our own rule, the glass's valence edge passes over one filled level for every 20 anions, which in oxides usually puts it 0.2 to 0.7 eV under the highest, and with nitrogen can put it further. Its conduction edge passes over up to as many empty levels that are spread over fewer than ten atoms.", "run_times": ["r²SCAN and HSE06 on the channel in our DFT code, 2 runs (3 to 12 atoms): 22 to 28 s each on 16 vCPUs (AMD EPYC, Intel Xeon).", "melt, quench and vibrations of the glass with PET-MAD, 6 runs (121 atoms): 2,053 to 3,051 s each on 4 vCPUs (AMD EPYC).", "r²SCAN relaxation of the glass in our DFT code, 6 runs (121 atoms): 161 to 612 s each on 16 vCPUs (AMD EPYC).", "levels of the glass in our DFT code, once with HSE06 and twice with dielectric-dependent PBE0, 6 runs (121 atoms): 383 to 697 s each on 16 vCPUs (AMD EPYC, Intel Xeon).", "melt and quench of the film with PET-MAD, 16 runs (144 atoms): 1,755 to 3,097 s each on 4 vCPUs (AMD EPYC, Intel Xeon).", "relaxation of the sheet on the film with PET-MAD and D3, 16 runs (180 atoms): 437 to 647 s each on 4 vCPUs (AMD EPYC, Intel Xeon).", "r²SCAN+rVV10 relaxation of the stack in our DFT code, 16 runs (180 atoms): 72 to 144 s each on 16 vCPUs (AMD EPYC, Intel Xeon)."]}